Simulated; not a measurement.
{"formula": "Ba14SrCa", "space_group": "P4/mmm", "property": "Bader charges", "method": {"name": "r²SCAN, with Bader's analysis of the density", "program": "our DFT code", "known_error": "In our tests on over 100 crystals, our DFT code's and VASP's mean charges of an element differed by 0.01 e in the median, and by about 0.3 e at most, in perchlorates, where our DFT code's match a calculation with all the electrons."}, "notes": ["Sites are numbered by element in the order of the structure's list, and are given only where an element's atoms differ by 0.05 e or more.", "A Bader charge is not an oxidation state: in a salt it's usually smaller, and in an alloy it also counts how the atoms share the space.", "Our own script averages the atoms' charges, and gives any maximum of the density on a bond between two like atoms of a non-metal or metalloid to those atoms."], "caution": "Some of these results are doubtful; see the notes after them.", "structure": {"cell": {"a": 10.024, "c": 10.409}, "sites": [["Ba", "1a", 0, 0, 0], ["Ba", "1c", 0.5, 0.5, 0], ["Ba", "2e", 0, 0.5, 0.5], ["Ba", "2f", 0, 0.5, 0], ["Ba", "8r", 0.2533, 0.2533, 0.2576], ["Sr", "1b", 0, 0, 0.5], ["Ca", "1d", 0.5, 0.5, 0.5]], "relaxed_in": "r²SCAN", "starting_structure": "a calculated one from the Alexandria database"}, "values": {"mean_charges_e": null}, "ground_state": {"method": "r²SCAN", "program": "our DFT code", "energy_above_hull_meV_per_atom": 0, "magnetic_order": "ferromagnetic", "kind_of_order_is_decided_in_this_method": false}, "notes_on_the_results": {"notes": ["A run for this analysis departs from the ground state's: a moment differs by 0.64 μB. So one of the two isn't converged, or they are in different states. For that reason its figures, which follow, don't count as the crystal's values.", "Bader charges, in e, as each element's mean: Ba +0.13, Sr −0.60 and Ca −1.15.", "Where an element's atoms differ, their charges by site are: Ba1 +0.08, Ba2 −0.05, Ba3 −0.07, Ba4 +0.04 and Ba5 +0.22.", "The atoms' regions have mean volumes, in Å³, of: Ba 63.2, Sr 77.0 and Ca 83.5.", "The remaining notes are on the crystal's structure and ground state.", "The magnetic order is undecided, since no order with opposed spins was tried. DFT often gives a metal weak moments that the real one lacks, so this one's may not be real."]}, "run_times": {"this_property": ["Our DFT code, r²SCAN single point with Bader charges, 2 runs (16 atoms, 200 k-points, spin-polarised): 6.3 to 7.0 min each on 16 vCPUs (AMD EPYC)."]}}